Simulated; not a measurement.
{"formula": "La3Au2Sn4", "space_group": "C2/m", "property": "orbital make-up of the electronic states", "method": {"name": "r²SCAN, with Löwdin's projections of the states", "program": "our DFT code", "known_error": "In our tests on 61 crystals, our DFT code and VASP agreed within 0.05 eV on a centre and 1 point on a share nine times in ten, but another choice of orbitals often changes a share by 10 to 60% of itself, and typically moves a centre by 0.1 eV, or by 0.3 for an early metal's d and 0.7 for a metal's p."}, "notes": ["Our DFT code projects the states on free atoms' orbitals, made orthogonal by Löwdin's method, and our own script averages over energy, so counts and shares are approximate.", "A shell's centre is the mean energy of the middle 80% of its filled states, over all its element's atoms, and its marks are the means around their 10% and 90% points. Its count includes its share of the bonds, so a formally empty shell has one too.", "Energies are from the Fermi level, and states are counted down to −12 eV, or −17 for La 5d, Sn 5s and Sn 5p. A shell may have gaps between its marks, so its centre is a mean and needn't be a level. Weight in a distant band can pull a mark far out, and the centre too.", "Densities of states are of both spins, and are converged to about 5%, except beside narrow peaks and in dips. Those at the Fermi level are averaged over about 0.1 eV, so beside a steep edge they take in its tail.", "The rest of the states lies in shells that aren't named, such as most elements' outer s, or in no orbital, as between the atoms. Most metals' empty p shells aren't projected on, so their neighbours' counts and shares take in part of that weight.", "The d shell of La is wide enough to take in part of the neighbours' states, so its weight in the filled states and at the Fermi level can be too high.", "The f shell of La is empty in the free atom, so its count is mixed in from other states, and its weight in the filled states and at the Fermi level depends much on the projection.", "These states are calculated without spin–orbit coupling, which would split Au 5d and Sn 5p."], "caution": "The crystal's structure or ground state is in some doubt; see the notes after the results.", "values": {"filled_shells": {"La 5d": {"electrons_per_atom": 2.1, "centre_eV": -2.22, "lower_mark_eV": -6.8, "upper_mark_eV": -0.3}, "La 4f": {"electrons_per_atom": 0.1, "centre_eV": -1.75, "lower_mark_eV": -5.2, "upper_mark_eV": -0.3}, "Au 5d": {"electrons_per_atom": 9.6, "centre_eV": -5.01, "lower_mark_eV": -5.8, "upper_mark_eV": -4.1}, "Sn 5s": {"electrons_per_atom": 1.4, "centre_eV": -7.71, "lower_mark_eV": -9.4, "upper_mark_eV": -3.3}, "Sn 5p": {"electrons_per_atom": 2.9, "centre_eV": -2.63, "lower_mark_eV": -6.1, "upper_mark_eV": -0.8}}, "states_at_the_fermi_level_per_eV_per_atom": 0.62, "mean_states_per_eV_per_atom_in_ranges_from_the_fermi_level": {"−1.5 to 0 eV": 0.56, "−0.3 to 0 eV": 0.43, "0 to 0.3 eV": 0.55, "0 to 1.5 eV": 0.66}, "shares_at_the_fermi_level_percent": {"La 5d": 63, "Sn 5p": 16, "La 4f": 5, "Au 5d": 3, "Sn 5s": 2, "the rest": 11}, "states_at_the_fermi_level_per_eV_per_atom_of_its_element": {"La 5d": 1.18, "La 4f": 0.088, "Au 5d": 0.087, "Sn 5s": 0.026, "Sn 5p": 0.22}}, "structure": {"cell": {"a": 12.025, "b": 4.694, "c": 9.204, "beta": 102.75}, "sites": [["La", "2a", 0, 0, 0], ["La", "4i", 0.3321, 0, 0.3372], ["Au", "4i", 0.3654, 0, 0.6931], ["Sn", "4i", 0.0441, 0, 0.3688], ["Sn", "4i", 0.3031, 0, 0.9576]], "relaxed_in": "r²SCAN", "starting_structure": "a calculated one from the Alexandria database"}, "ground_state": {"method": "r²SCAN", "program": "our DFT code", "energy_above_hull_meV_per_atom": 26, "magnetic_order": "none"}, "notes_on_the_results": {"notes": ["Within 1.5 eV of the Fermi level the density of states, per eV and atom and averaged over about 0.1 eV, is highest (2.10) at the upper end of that range. Within 1.5 eV of the Fermi level it is lowest (0.15) at −0.35 eV.", "The remaining notes are on the crystal's structure and ground state.", "The crystal's relaxation moved far from the starting structure."]}, "run_times": {"this_property": ["Our DFT code, r²SCAN single point with density of states (9 atoms, 256 k-points, 1,800-point k-mesh for the density of states): 92 s on 16 vCPUs (Intel Xeon)."]}}